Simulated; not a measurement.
{"formula": "KP15", "space_group": "P-1", "property": "band gap", "method": {"name": "HSE06, without phonons or spin–orbit coupling, but for the values that name the coupling", "program": "dft", "known_error": "In our tests on 150 semiconductors to which it gave 1 to 4 eV, HSE06 missed the measured gap by 0.3 eV on average, and was up to about 1 eV too narrow in ionic ones."}, "notes": ["Whether the gap is direct is left open, since the calculated cell is nearly 3 copies of a smaller one, whose bands it folds together."], "structure": {"cell": {"a": 7.182, "b": 9.184, "c": 11.956, "alpha": 89.48, "beta": 78.31, "gamma": 71.67}, "sites": [["K", "2i", 0.216, 0.2902, 0.4974], ["P", "2i", 0.0113, 0.1569, 0.0899], ["P", "2i", 0.021, 0.0688, 0.6765], ["P", "2i", 0.0281, 0.6052, 0.8499], ["P", "2i", 0.1078, 0.7337, 0.1978], ["P", "2i", 0.1156, 0.5998, 0.6663], ["P", "2i", 0.2106, 0.9141, 0.778], ["P", "2i", 0.2489, 0.0053, 0.3169], ["P", "2i", 0.2854, 0.6208, 0.3227], ["P", "2i", 0.3044, 0.0405, 0.1299], ["P", "2i", 0.3131, 0.5155, 0.9113], ["P", "2i", 0.3361, 0.8091, 0.0646], ["P", "2i", 0.3432, 0.7069, 0.6578], ["P", "2i", 0.386, 0.2695, 0.8702], ["P", "2i", 0.4681, 0.4094, 0.2199], ["P", "2i", 0.483, 0.7685, 0.3167]], "relaxed_in": "r²SCAN+rVV10", "starting_structure": "a calculated one from the Materials Project"}, "values": {"band_gap_eV": 1.99, "gap_type": null, "least_direct_gap_eV": null, "band_gap_with_spin_orbit_eV": 1.99}, "measured": ["Measured: band gap 1.8 eV (single crystal, photoluminescence band peak).", "Measured: band gap 1.8 eV (single crystal, photoluminescence)."], "ground_state": {"method": "r²SCAN+rVV10", "program": "dft", "energy_above_hull_meV_per_atom": 0, "band_gap_eV": 1.47, "magnetic_order": "none"}, "notes_on_the_results": {"notes": ["Spin–orbit coupling doesn't change the gap in r²SCAN on this structure, and so is taken not to change HSE06's."]}, "run_times": {"this_property": ["HSE06 single point with band energies (32 atoms, 12 k-points, bands at 7 k-points): 37 s on 32 vCPUs (Intel Xeon).", "r²SCAN single point, 2 runs (32 atoms): 6 s (18 k-points) and 27 s (60 k-points) on 16 vCPUs (Intel Xeon).", "r²SCAN single point with band energies, 3 runs (32 atoms, 18 k-points): from 10 s (bands at 15 k-points) to 69 s (bands at 96 k-points) on 16 vCPUs, summing to 1.7 min.", "r²SCAN+SOC single point with band energies (32 atoms, 18 k-points, with a search for the band edges over many further k-points): 68 s on 16 vCPUs (Intel Xeon).", "Together these used 74 vCPU-minutes.", "Of these, the runs added for a study of the band edges with spin–orbit coupling (methods run: r²SCAN, r²SCAN+SOC) used 54 vCPU-minutes.", "A calculation may also rest on runs that weren't added for it."]}}